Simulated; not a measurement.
{"formula": "Hf2Si", "space_group": "I4/mcm", "property": "Bader charges", "method": {"name": "r²SCAN, with Bader's analysis of the density", "program": "our DFT code", "known_error": "In our tests on over 100 crystals, our DFT code's and VASP's mean charges of an element differed by 0.01 e in the median, and by about 0.3 e at most, in perchlorates, where our DFT code's match a calculation with all the electrons."}, "notes": ["A Bader charge is not an oxidation state: in a salt it's usually smaller, and in an alloy it also counts how the atoms share the space.", "Our own script averages the atoms' charges, and gives any maximum of the density on a bond between two like atoms of a non-metal or metalloid to those atoms.", "Electrons between the atoms, as in an electride, count as an atom's unless the density has a maximum there.", "The values leave out spin–orbit coupling."], "values": {"mean_charges_e": {"Hf": 0.84, "Si": -1.67}, "mean_basin_volumes_Å3": {"Hf": 17.5, "Si": 20.6}}, "structure": {"cell": {"a": 6.556, "c": 5.171}, "sites": [["Hf", "8h", 0.1568, 0.6568, 0], ["Si", "4a", 0, 0, 0.25]], "relaxed_in": "r²SCAN", "starting_structure": "a calculated one from the Materials Project"}, "ground_state": {"method": "r²SCAN", "program": "our DFT code", "energy_above_hull_meV_per_atom": 0, "magnetic_order": "none"}, "run_times": {"this_property": ["Our DFT code, r²SCAN single point with Bader charges (6 atoms, 768 k-points): 14 s on 4 vCPUs (AMD EPYC)."]}}